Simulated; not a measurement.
{"formula": "Mg2TeO5", "space_group": "C2/c", "property": "large polarons", "method": {"name": "r²SCAN, by Fröhlich's model and Feynman's solution of it, from the band masses, the Born charges and the vibrations at Γ", "program": "dft", "known_error": "In our tests on six simple semiconductors and halides, the electrons' coupling lay within 20% of the value that follows from measurements in five (listed by Devreese, arXiv:cond-mat/0004497) and was half of it in CuCl (whose measured phonon we took from memory), and holes, edges of d or f bands and compounds of Pb, Bi or Po weren't tested."}, "notes": ["Spin–orbit coupling is left out. Where an edge is made of the levels of Te, other than s levels, it can change that carrier's mass severalfold, and the other values change with the mass.", "Masses are in electron masses, at the polar phonons' energy from each band edge, and α is the Fröhlich coupling. The model leaves out short-range forces, which can trap a carrier whatever its α.", "Here k is in the reciprocal vectors of the cell that is given.", "The remaining notes are on the crystal's structure and ground state.", "The gap in r²SCAN is typically 20 to 30% too narrow, by our tests."], "caution": "Some of these results are doubtful; see the notes after them.", "structure": {"cell": {"a": 10.36, "b": 5.153, "c": 7.182, "beta": 112.34}, "sites": [["Mg", "8f", 0.1356, 0.4837, 0.2354], ["Te", "4a", 0, 0, 0], ["O", "4e", 0, 0.8192, 0.25], ["O", "8f", 0.0775, 0.3189, 0.4562], ["O", "8f", 0.1778, 0.1403, 0.1425]], "relaxed_in": "r²SCAN", "starting_structure": "a calculated one from the Alexandria database"}, "values": {"electron_frohlich_coupling": 1.89, "electron_polaron_binding_meV": 145, "electron_polaron_mass_m_e": 0.67, "hole_frohlich_coupling": 6.25, "hole_polaron_binding_meV": null, "hole_polaron_mass_m_e": null, "mean_longitudinal_polar_phonon_meV": 75}, "ground_state": {"method": "r²SCAN", "program": "dft", "energy_above_hull_meV_per_atom": 10, "magnetic_order": "none"}, "notes_on_the_results": {"notes": ["ε∞ is 3.29 and ε₀ is 9.89, and 1/ε∞ − 1/ε₀, as a mean over directions, is 0.201. The longitudinal polar modes that screen most lie between 41 and 102 meV.", "Electrons, at Γ: the conductivity mass is 0.47, and α uses ⟨√m⟩² = 0.47. Summed over the polar modes, α is 1.89, and with a mean phonon of 75 meV the length √(ħ/2mω) is 10.4 Å. The polaron is bound by 145 meV, and its mass is 0.67.", "Holes, at the zone-boundary point k = (0.5, 0.5, 0): the conductivity mass is 3.6, and α uses ⟨√m⟩² = 5.2. Summed over the polar modes, α is 6.25, and with a mean phonon of 74 meV the length √(ħ/2mω) is 3.2 Å. The polaron is bound by 523 meV, and its mass is 230. With the band's anisotropy, the coupling is taken to add to the polaron's mass as α = 9.00 would in a round band. By direction and band, the masses run from about 1.7 to 98 or more, so one mass stands for them only roughly. The polaron's binding and mass count as no value, since so strongly coupled a carrier may well trap itself and hop, which a large polaron's model doesn't describe. Another valley at a point near k = (0.8, 0, −0.31), 0.12 eV further from the gap, is left out."]}, "run_times": {"this_property": ["r²SCAN DFPT Γ-point phonons, permittivity and Born charges with their ground state (16 atoms, 60 k-points, further k-points of its own for the field's response): 57 s on 4 vCPUs (AMD EPYC 9R45).", "r²SCAN single point with band energies, 2 runs (16 atoms, 60 k-points): 10 s (bands at 105 k-points) and 12 s (bands at 189 k-points) on 16 vCPUs (AMD EPYC).", "r²SCAN single point with band energies, 3 runs (16 atoms, 60 k-points): from 9 s to 10 s (both of those: bands at 10 k-points) on 4 vCPUs (AMD EPYC), summing to 28 s.", "Together these used 12 vCPU-minutes."]}}